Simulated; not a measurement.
{"formula": "PdCrO2", "space_group": "R-3m", "property": "the elastic constants, and the bulk, shear and Young's moduli", "method": {"name": "small strains, starting from the crystal as relaxed in rVV10", "program": "VASP 6.6.1", "run_in": "rVV10", "as_run": ["VASP strained the relaxed crystal, in rVV10."], "by_quantity": ["bulk modulus: rVV10, Hill's mean"], "in_general": "The cell is strained slightly along each independent direction, its atoms are relaxed, and the elastic constants are read from the stresses, in the ground state's own method and magnetic order. The moduli are Hill's means for a dense polycrystal at 0 K. They say how a perfect crystal gives at first, and nothing of when it yields or breaks. Our DFT code, VASP or ABINIT gives the forces and stresses, and our own scripts fit the constants to them. Outside our DFT code they also relax the atoms, and they correct VASP's stress for its cutoff.", "caveats": ["The ground state's runs didn't search the filling of the open d or f shell, so a state of lower energy, perhaps with a gap, may have been missed."]}, "notes": ["VASP strained the relaxed crystal, in rVV10."], "values": {"bulk_modulus_in_GPa": 169, "shear_modulus_in_GPa": 63, "Young's_modulus_in_GPa": 168}, "structure": {"cell": {"a": 2.943, "c": 18.47}, "sites": [["Pd", "3a", 0, 0, 0], ["Cr", "3b", 0, 0, 0.5], ["O", "6c", 0, 0, 0.1108]], "relaxed_in": "rVV10", "starting_structure": "a calculated one from the Materials Project"}, "notes_on_the_results": {"notes": ["Elastic constants in GPa (atoms relaxed under strains of about 2%, x along a and y in the plane of a and b, averaged over magnetic domains): C₁₁ = 221, C₁₂ = 97.0, C₁₃ = 132, C₃₃ = 469, C₄₄ = 46.4, C₁₄ = −6.2.", "A polycrystal, by Hill's mean: bulk modulus 169 GPa, shear modulus 63.0 GPa, Young's modulus 168 GPa, Poisson's ratio 0.33."]}, "run_times": {"this_calculation": ["The learned potential PET-OMat, finite-difference Hessian to precondition DFT's relaxation, 9 runs (16 atoms): 11 to 13 s each on 4 vCPUs (AMD EPYC), summing to 1.8 min.", "VASP, rVV10 relaxation in a fixed cell for the elastic constants, 9 runs (16 atoms, 891 k-points, spin-polarised): from 52 min (2 steps) to 4.1 h (4 steps) on 32 vCPUs, summing to 19 h.", "Together these used 601 vCPU-hours."]}}